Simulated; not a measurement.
{"formula": "YScTeO6", "space_group": "P-31c", "property": "Seebeck coefficient against doping and temperature", "of": {"carriers": "holes"}, "method": {"name": "Boltzmann equation at a constant relaxation time, on r²SCAN's bands with spin–orbit coupling", "program": "The DFT code and BoltzTraP2 26.3.1", "known_error": "In our only tests with gaps over 1 eV in r²SCAN, on three oxides and TiCoSb, whose gaps reach 2.2 eV, it fell short of all 14 measured coefficients, typically by a third. Our checks add no k-points between the lines that a note describes, so a value can occasionally be off by several times what they show, above all where many bands cross near an edge, as in a supercell."}, "notes": ["Each mass is that of one parabolic band with as many holes and the same conductivity or Seebeck coefficient.", "The values without an axis are for grains of all orientations side by side.", "While one sign of carrier conducts, the coefficient depends on how the relaxation time changes with energy, and not on its length. The second set of values has scattering in proportion to the density of states, which in doped crystals missed measurements by more, nearly always falling short, and sometimes had the wrong sign.", "Doping only moves the Fermi level in the static crystal's bands, which is crude at 10²¹ per cm³. Phonon drag and polarons are left out, and whether the crystal can be so doped or so heated isn't calculated.", "The remaining notes are on the crystal's structure and ground state.", "The gap in r²SCAN is typically 20 to 30% too narrow, by our tests."], "caution": "Some of these results are doubtful; see the notes after them.", "structure": {"cell": {"a": 5.288, "c": 9.586}, "sites": [["Y", "2b", 0, 0, 0], ["Sc", "2c", "1/3", "2/3", 0.25], ["Te", "2d", "2/3", "1/3", 0.25], ["O", "12i", 0.0255, 0.3697, 0.6379]], "relaxed_in": "r²SCAN", "starting_structure": "a calculated one from the Alexandria database"}, "values": {"net_doping_per_cm3": [1e+18, 1e+19, 1e+20, 1e+21], "seebeck_coefficient_microvolt_per_K": {"300 K": [801, 603, 406, 216], "600 K": [871, 672, 474, 276], "900 K": [896, 698, 500, 301]}, "seebeck_coefficient_with_scattering_by_density_of_states_microvolt_per_K": {"300 K": [729, 531, 335, 161], "600 K": [856, 658, 460, 270], "900 K": [901, 703, 505, 308]}, "seebeck_coefficient_by_axis_microvolt_per_K": {"a": {"300 K": [779, 581, 383, 193], "600 K": [847, 649, 451, 253], "900 K": [878, 680, 481, 283]}, "c": {"300 K": [834, 636, 439, 248], "600 K": [893, 695, 496, 298], "900 K": [912, 713, 514, 315]}}, "conductivity_over_relaxation_time_1e18_per_ohm_m_s": {"300 K": [0.0047, 0.047, 0.47, 4.3], "600 K": [0.0035, 0.035, 0.34, 3.3], "900 K": [0.0029, 0.029, 0.29, 2.8]}, "conductivity_over_relaxation_time_by_axis_1e18_per_ohm_m_s": {"a": {"300 K": [0.0043, 0.042, 0.42, 3.7], "600 K": [0.0026, 0.026, 0.25, 2.4], "900 K": [0.002, 0.02, 0.19, 1.9]}, "c": {"300 K": [0.0057, 0.057, 0.57, 5.6], "600 K": [0.0052, 0.052, 0.52, 5.2], "900 K": [0.0048, 0.048, 0.48, 4.8]}}, "fermi_level_below_the_valence_band_top_eV": {"300 K": [-0.18, -0.12, -0.06, 0.01], "600 K": [-0.42, -0.3, -0.18, -0.05], "900 K": [-0.67, -0.49, -0.31, -0.12]}, "conductivity_mass_in_electron_masses": {"300 K": [6.0, 6.0, 6.0, 6.5], "600 K": [8.2, 8.2, 8.2, 8.5], "900 K": [9.7, 9.7, 9.7, 9.9]}, "seebeck_mass_in_electron_masses": {"300 K": [11, 11, 11, 11], "600 K": [9.3, 9.3, 9.3, 9.1], "900 K": [7.6, 7.6, 7.5, 7.4]}, "highest_power_factor_over_relaxation_time_1e10_W_per_m_K2_s": {"300 K": 20, "600 K": 25, "900 K": 26}, "doping_at_that_power_factor_per_cm3": {"300 K": 1e+21, "600 K": 1e+21, "900 K": 1e+21}, "seebeck_coefficient_at_that_power_factor_microvolt_per_K": {"300 K": 216, "600 K": 276, "900 K": 301}, "gap_of_these_bands_eV": 4.15}, "ground_state": {"method": "r²SCAN", "program": "dft", "energy_above_hull_meV_per_atom": 33, "magnetic_order": "none"}, "notes_on_the_results": {"notes": ["The holes are so heavy that they may hop rather than move in bands, which the calculation assumes.", "The bands have a gap of 4.15 eV, against a gap of 4.15 eV without spin–orbit coupling.", "Within 0.3 eV of their top, the valence bands have maxima at M (3 valleys), at Γ (one valley, shared by 2 bands, 0.02 eV lower), at L (3 valleys, 0.07 eV lower), at a point near k = (0.67, −0.33, 0.31) (2 valleys, 0.15 eV lower) and further off at other points. Here k is in the reciprocal axes of the conventional cell. Valleys with a barrier of under 15 meV between them count as one. Where two bands cross, the interpolation can make the crossing look like a valley.", "The sums count the calculated bands' states within 1.2 eV of the band edges, with BoltzTraP2's limit on the Fermi function's argument (fd._FD_XMAX) set to 60. For the second set, our script finds the mean squared velocity at each energy in bins of 0.005 meV, on up to eight randomly shifted k-meshes.", "BoltzTraP2 interpolated the bands from 296 k-points that symmetry leaves distinct, and misses further points near the edges by about 1 meV. The crystal's lattice planes lie up to 9.6 Å apart, so each k-point near a band edge was put on a line of 16 across the zone, at right angles to those planes. As a check, the sums were repeated with lines of half as many, and with a Fourier series that is smoother from one line to the next, each time with other random shifts. That changes the given tables of Seebeck coefficients and conductivities by 4% or less, with a coefficient's size taken as at least 86 μV/K and at most 500.", "The highest power factor is sought among the dopings of 10¹⁷ to 10²¹ per cm³ that give the coefficient the carriers' own sign, and leave the Fermi level within 0.5 eV of the gap. At 300, 600 and 900 K it is still rising at one of those limits."]}, "run_times": {"this_property": ["r²SCAN+SOC single point with band energies, 2 runs (18 atoms, 48 k-points): 11 s (bands at 28 k-points) and 56 s (bands at 123 k-points) on 16 vCPUs.", "r²SCAN+SOC single point with band energies (18 atoms, 48 k-points, bands at 175 k-points): 5.9 min on 16 vCPUs (Intel Xeon).", "BoltzTraP2, band interpolation and Boltzmann transport, 3 runs (18 atoms, 15 bands): from 23 s (296 irreducible k-points) to 29 s (152 irreducible k-points) on 4 vCPUs (AMD EPYC), summing to 79 s.", "BoltzTraP2, band interpolation and search for valleys (18 atoms, 15 bands, 127 irreducible k-points): 2 s on 4 vCPUs (Intel Xeon).", "Together these used 2.0 vCPU-hours."]}}